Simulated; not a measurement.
{"formula": "Ti5Mn4In", "space_group": "P4/mmm", "property": "magnetic ground state among collinear orders", "method": {"name": "r²SCAN", "program": "dft", "known_error": "On metals of V to Ni other than oxides and halides in our tests, it told rightly whether a magnet has a net moment or is an antiferromagnet in 82 of 96, made strong magnets' net moments 14% too large on average, and gave moments to 13 of 22 that have no magnetic order. Its competing phases and elements may have used any of our builds. Put on one zero, their energies agreed within 0.13 meV per atom in nine of ten, but about one magnetic run in fifty ended in another state."}, "notes": ["The moments are spins alone, and a site's is that within a sphere whose radius is about 0.4 of its atom's shortest bond.", "A label such as Ti1 counts that element's sites, in the structure's order.", "Moments that are too large can reverse the polarisation's sign, as they do in iron.", "In our tests r²SCAN made most magnetic metals' net moments too large, a few by over half. A weak moment can be several times too large, and even a large one may not be real."], "caution": "Some of these results are doubtful; see the notes after them.", "structure": {"cell": {"a": 3.052, "c": 15.793}, "sites": [["Ti", "1a", 0, 0, 0], ["Ti", "2g", 0, 0, 0.1944], ["Ti", "2g", 0, 0, 0.3722], ["Mn", "2h", 0.5, 0.5, 0.0945], ["Mn", "2h", 0.5, 0.5, 0.2889], ["In", "1d", 0.5, 0.5, 0.5]], "relaxed_in": "r²SCAN", "starting_structure": "a calculated one from the Open Quantum Materials Database"}, "values": {"magnetic_order": "ferrimagnetic", "kind_of_order_is_decided_in_this_method": false, "net_moment_μB_per_formula_unit": 2.11, "magnetisation_T": 0.17, "site_moments_μB": {"Ti1": -0.95, "Ti2": -0.65, "Ti3": -0.27, "Mn1": 2.43, "Mn2": 0.6}, "spin_polarisation_at_fermi_level_percent": -52, "list_of_orders": [{"order": "the ground state's order (spins opposed in all of the Mn1–Ti1 pairs at 2.62 Å, none of the Mn1–Mn1 pairs at 2.98 Å, none at 3.05 Å and none at 12.81 Å)", "energy_meV_per_magnetic_atom": 0}, {"order": "spins opposed in all of the Mn1–Ti1 pairs at 2.62 Å, none of the Mn1–Mn1 pairs at 2.98 Å, none at 3.05 Å and all at 12.81 Å", "energy_meV_per_magnetic_atom": 1.0}, {"order": "spins opposed in all of the Mn1–Mn1 pairs at 2.98 Å, none at 3.05 Å and all at 12.81 Å (no moment on Ti)", "energy_meV_per_magnetic_atom": 54}]}, "ground_state": {"method": "r²SCAN", "program": "dft", "energy_above_hull_meV_per_atom": 28}, "notes_on_the_results": {"notes": ["By their coarse meshes of k-points, the list's energies can be several meV off.", "The polarisation is averaged over about 0.1 eV, and is negative since it favours the minority spin.", "The magnetic order is undecided, since the lowest states are too close to rank with confidence. One of them has opposed spins and no net moment, and the values are for another.", "This is the lowest state found from 38 collinear starts. The list's distances and energies, per Mn, are from rougher runs with fewer k-points, on the structure relaxed from parallel spins. Some spins of a parallel start turned over by themselves, so there is no relaxed parallel state to compare with. The list leaves out further states, from +97 up."]}}